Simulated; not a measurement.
{"formula": "Zn0.5Mn0.5V2O4", "space_group": "I4_1/a", "property": "random alloy", "of": {"alloy": "Zn1-xMnxV2O4", "x": 0.5}, "method": {"name": "r²SCAN+U (U = 1.7 eV on Mn and 1 eV on V) on a special quasirandom cell of 112 atoms, at 0 K and without the entropy of mixing; the gap is HSE06's without spin–orbit coupling, from that cell's highest filled level to its lowest empty one", "program": "The DFT code, and icet 4.0 for the arrangement", "known_error": "In our tests on 44 magnetic insulators of 3d metals, HSE06 missed the measured gap, mostly an edge of absorption, by 0.7 eV on average, and was usually too wide."}, "notes": ["The gap is that of one small arrangement, whose outermost levels may lie on a few atoms, so it can differ in a larger cell.", "In our tests two codes' mixing energies differed by up to 1.3 meV per atom, which here would be 0.04 eV in the interaction parameter.", "r²SCAN+U can choose the wrong magnetic order for an end member, or give one to a crystal that really has none.", "The distances are means over each shared site's 4 nearest atoms.", "The formation energy is relative to hcp Zn, Mn's fitted energy, V's fitted energy and O₂'s fitted energy."], "structure": {"origin_choice": 2, "cell": {"a": 6.026, "c": 8.378}, "sites": [[{"Zn": 0.5, "Mn": 0.5}, "4a", 0, 0.25, 0.125], ["V", "8d", 0, 0, 0.5], ["O", "16f", 0.0082, 0.0225, 0.7386]], "relaxed_in": "r²SCAN+U", "starting_structure": "one between the relaxed ZnV2O4 and MnV2O4, both begun in the structure of ZnV2O4, which is a measured one from the Crystallography Open Database"}, "values": {"band_gap_eV": 2.59, "mixing_energy_meV_per_atom": 1.6, "interaction_parameter_eV_per_shared_site": 0.045, "formation_energy_eV_per_atom": -2.378, "net_spin_moment_μB_per_atom": null, "mean_sizes_of_spin_moments_in_atomic_spheres_μB": {"Mn": 4.02, "V": 1.5}, "density_g_per_cm3": 4.94, "volume_Å3_per_atom": 10.86, "volume_above_vegards_law_percent": 0.1, "mean_nearest_neighbour_distances_Å": {"Zn–O": 1.97, "Mn–O": 2.03}}, "ground_state": {"method": "r²SCAN+U", "program": "dft", "energy_above_hull_meV_per_atom": 2}, "notes_on_the_results": {"notes": ["The cell's spins were started in the antiferromagnetic order that was found for ZnV2O4, with its ions' orbitals filled as in the end members. Another cell, which was started in MnV2O4's order, gave a mixing energy of 4.1 meV per atom, at x = 0.5. No other start was tried, so a lower state may exist, and a real alloy's spins may be disordered. The mixing energy is taken from each end member's own lowest state, which for MnV2O4 is ferrimagnetic.", "ZnV2O4 has no spin on some or all of the sites of Mn, whose spins were started all parallel, which needn't be their own order.", "The structure is the supercell's average, in ZnV2O4's symmetry, and the atoms lie up to 0.05 Å from its sites. A learned potential took the relaxation's first steps, and DFT finished it.", "The cell's net moment of 0.36 μB per atom doesn't count as a value, since it may depend on this one arrangement, and on how its spins were started."]}, "run_times": {"this_property": ["r²SCAN+U single point (14 atoms, 4×4×4 k-mesh, spin-polarised): 6 s on 4 vCPUs (AMD EPYC 9R45).", "r²SCAN+U search for the lowest filling of the orbitals, 5 runs (spin-polarised, light settings): from 15 s to 22 min (both of those: 28 atoms, 8 k-points) on 4 vCPUs (Intel Xeon), summing to 27 min.", "r²SCAN+U single point, 15 runs: from 5 s (14 atoms, 4×4×4 k-mesh, light settings) to 64 s (14 atoms, 4×4×4 k-mesh, spin-polarised) on 4 vCPUs, summing to 6.3 min.", "r²SCAN+U single point (28 atoms, 32 k-points, spin-polarised, light settings): 12 s on 16 vCPUs (AMD EPYC).", "r²SCAN+U relaxation, 3 runs (14 atoms, 5×5×5 k-mesh, spin-polarised): from 17 s (3 steps) to 49 s (10 steps) on 4 vCPUs (Intel Xeon), summing to 1.8 min.", "r²SCAN+U relaxation, 2 runs (spin-polarised, 2 steps): 4 s (14 atoms, 288 k-points) and 4 s (28 atoms, 150 k-points) on one H100 GPU.", "r²SCAN+U relaxation (28 atoms, 36 k-points, spin-polarised, 9 steps): 30 s on 16 vCPUs (Intel Xeon).", "r²SCAN+U single point with band energies, 3 runs (28 atoms, 150 k-points, spin-polarised): from 41 s (bands at 10 k-points) to 87 s (bands at 54 k-points) on 4 vCPUs (AMD EPYC 9R45), summing to 2.9 min.", "The learned potential PET-OMat, first guess at the structure, which DFT may not use (28 atoms): 8 s on 4 vCPUs (AMD EPYC).", "r²SCAN+U single point, 12 runs (28 atoms, spin-polarised): from 16 s (3×3×3 k-mesh, light settings) to 69 s (36 k-points) on 4 vCPUs (Intel Xeon), summing to 7.7 min.", "r²SCAN+U single point, 32 runs (spin-polarised): from 13 s (14 atoms, 288 k-points) to 18 min (112 atoms, 48 k-points) on 16 vCPUs, summing to 48 min.", "r²SCAN+U relaxation, 7 runs (spin-polarised): from 19 s (28 atoms, 144 k-points, 2 steps) to 10 min (112 atoms, 12 k-points, 6 steps) on 16 vCPUs, summing to 23 min.", "r²SCAN+U single point with band energies, 4 runs (spin-polarised): from 6 s (14 atoms, 288 k-points, bands at 77 k-points) to 26 min (112 atoms, 48 k-points, bands at 30 k-points) on 16 vCPUs, summing to 50 min.", "The learned potential PET-OMat, relaxations of the shaken end members, with the choice of their supercell (112 atoms): 66 s on 4 vCPUs (AMD EPYC).", "icet and the learned potential PET-OMat, search for a special quasirandom structure, and its relaxation to start DFT from (112 atoms): 37 s on 4 vCPUs (AMD EPYC).", "HSE06 single point with band energies (112 atoms, 4 k-points, bands at 1 k-point, spin-polarised): 5.5 min on 32 vCPUs (Intel Xeon).", "Together these used 38 vCPU-hours and 8 s of an H100.", "Its runs, timed or not, include those on its pure end members."]}}